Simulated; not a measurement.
{"formula": "K2Mg2AsP", "space_group": "P4mm", "property": "point defect", "of": {"defect": "K on Mg's site"}, "method": {"name": "HSE06 supercell at one k-point, with the atoms held where r²SCAN+rVV10 left them after a search in PBEsol, and corrected for its size", "program": "VASP 6.6.1, with our DFT code for the band gap and the permittivities, and pydefect 0.10.1 for the correction", "known_error": "This sort of defect wasn't checked systematically, but donors' levels deeper than 0.1 eV were 0.3 eV from measured ones on average, and anion vacancies' 0.5 eV; it binds localised holes less deeply than our study in r²SCAN, by up to 2 eV in the widest gaps."}, "notes": ["Charges from +1 to −1 were calculated, in a supercell of 48 atoms whose images lie 11.8 Å apart. There, at one mean-value k-point, away from Γ, VASP relaxed ten defect structures with PBEsol, and then, with r²SCAN+rVV10, the best at each charge that the defect held. A relaxation stops, often at its first step in the second functional, once it is predicted to gain under 4 meV more in the first or 8 meV in the second, and that gain is counted. One that runs out of steps may have up to 50 meV left. The size correction (after Kumagai and Oba) uses a static permittivity of 8.2 to 11.2 by axis.", "Only the nearest neighbours are listed, so longer bonds may be left out.", "The remaining notes are on the crystal's structure and ground state.", "The gap in r²SCAN+rVV10 is typically 20 to 30% too narrow, by our tests."], "caution": "Some of these results are doubtful; see the notes after them.", "structure": {"cell": {"a": 4.481, "c": 7.607}, "sites": [["K", "1a", 0, 0, 0], ["K", "1b", 0.5, 0.5, 0.2791], ["Mg", "2c", 0.5, 0, 0.645], ["As", "1a", 0, 0, 0.4495], ["P", "1b", 0.5, 0.5, 0.8278]], "relaxed_in": "r²SCAN+rVV10", "starting_structure": "a calculated one from the Open Quantum Materials Database"}, "values": {"host_band_gap_eV": 2.27, "stable_charges": [0, -1], "further_charges_may_be_stable": true, "transition_levels": [{"charges": "0/-1", "above_valence_band_eV": null, "below_conduction_band_eV": null}]}, "ground_state": {"method": "r²SCAN+rVV10", "program": "our DFT code", "energy_above_hull_meV_per_atom": 2, "magnetic_order": "none"}, "notes_on_the_results": {"notes": ["VASP then ran HSE06 on two of the defect's structures and on the perfect cell, with the atoms held. Those are the states that were stable in r²SCAN or might become so, and the hybrid hasn't tested any other charge. The valence-band top is the perfect cell's highest level, moved by r²SCAN's step from its k-point to the true top, and the gap of 2.3 eV is HSE06's by our DFT code.", "As the Fermi level rises through the gap, the defect's charge goes from 0 to −1. (0/−1) isn't settled: at a charge of 0, the study in r²SCAN, with self-interaction taken out, traps its hole, and the hybrid binds it less than that study does, and by under 0.6 eV if at all, on a structure from that study. It isn't known whether the defect can turn positive.", "Counting from the valence-band top, the study from r²SCAN+rVV10's energies, in the same gap, has (0/−1) at 0.47 eV. That study's energy at a charge of 0 isn't plain r²SCAN's, whose self-interaction tends to spread a carrier. The trapped hole's energy is taken from its orbital, as calculated in the same structure without that carrier.", "At a charge of −1, it has 2 P at 2.90 Å, 2 As at 2.96 Å, 4 Mg at 3.20 Å and 2 K at 3.46 Å, where Mg had 2 P at 2.64 Å, 2 As at 2.69 Å, 4 Mg at 3.17 Å and 2 K at 3.51 Å.", "With self-interaction taken out, the study in r²SCAN traps a hole 0.47 eV from the valence-band top, at a charge of 0. Methods can differ by half an eV or more on such a carrier, even on one structure.", "These further numbers aren't settled. A state at a charge of 0 isn't counted, since a carrier is bound less than in r²SCAN with its self-interaction taken out. If it is counted, then by HSE06's own states, at 0 and −1, (0/−1) lies 0.26 eV above the valence-band top. The energy of so spread a hole depends on the cell. At its one k-point, the perfect crystal's highest filled level lies 0.22 eV below the valence-band top, and the hole gains up to 0.11 eV by exchange with itself.", "No starting structure put a second hole into the first one's distortion, so a state with two may lie lower than any here, which would deepen its level or add one."]}, "run_times": {"this_property": ["Our DFT code, r²SCAN single point, 2 runs (6 atoms): 7 s (75 k-points) and 12 s (294 k-points) on 4 vCPUs (Intel Xeon).", "Our DFT code, r²SCAN single point with band energies, 3 runs (6 atoms): from 5 s (128 k-points, bands at 4 k-points) to 18 s (75 k-points, bands at 64 k-points) on 4 vCPUs, summing to 29 s.", "Our DFT code, HSE06 single point with band energies (6 atoms, 75 k-points, bands at 2 k-points): 14 s on 16 vCPUs (AMD EPYC).", "Our DFT code, r²SCAN DFPT Γ-point phonons, permittivity and Born charges with their ground state (6 atoms, 100 k-points, further k-points of its own for the field's response): 39 s on 4 vCPUs (AMD EPYC).", "pydefect, finite-size charge corrections, 14 runs: 2 to 3 s each on 4 vCPUs (AMD EPYC), summing to 31 s.", "Its runs, timed or not, include those on the perfect crystal, and the semilocal search for the defect's structures."]}}